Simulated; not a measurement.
{"material": "GdSi₂ on 3C-SiC(001)", "family": "contacts to silicon carbide", "design": {"semiconductor": "3C-SiC", "face": "(001)", "contact": "GdSi2"}, "name": "GdSi₂ on 3C-SiC(001)", "semiconductor": "3C-SiC", "semiconductor_face": "(001)", "contact": "GdSi2", "contact_structure": "ThSi₂ type", "contact_space_group": "I4_1/amd", "spin": "none, so any magnetic order is left out", "terminating_element": null, "segregated_element": null, "method": "Periodic cells of alternating semiconductor and contact, each with two interfaces and its own orientation of the contact, which takes the strain. The learned potential PET-MAD chose each cell's endings and arrangement. Our DFT code then relaxed all but the semiconductor's middle in r²SCAN (PAW, 480 eV). A barrier joins r²SCAN's Fermi level to the bulk's HSE06 band edges through the electrostatic potential in that middle, with spin–orbit coupling in the valence edge. It and the interface energy are means of the cell's two interfaces. The interface energy is against the bulk semiconductor and the strained contact, whose strain energy is the learned potential's, at the chemical potentials given, which are in the middle of any range that is left free, and against the pure element for any added atoms. That with no reservoir has each cell at the potentials that favour it least, of those that the two crystals allow. A relaxation has settled once its forces are under 0.12 eV/Å and the next step promises under 0.03 eV, or once they are under 0.35 eV/Å and two steps have gained under 0.03 eV.", "check_against_measurements": {"summary": "This method failed its comparison with measurements on such contacts. Against 8 published barriers of cleanly laid or reacted contacts on bare 6H-SiC, it was 0.39 eV off (root mean square), and 0.18 eV too high on average. Seven more, on oxygen-covered 3C-SiC, were 0.71 eV too low. Over all 15, the difference between two contacts was 0.51 eV off, which is worse than the 0.41 eV of predicting none, and had the right sign in only 12 of 23 pairs that differ by 0.2 eV or more. Most compounds, and interface energies, are unchecked. The calculated gaps are 0.11 to 0.14 eV under the measured ones in Hara's thesis (Kyoto University). So these values are this method's, and aren't known to be a real contact's.", "properties": {}}, "known_limit": "Where our DFT code holds a lanthanide's 4f shell in the core, it uses pslibrary's PAW files with an added f projector. That projector was set by agreement with VASP, so a repeat in VASP isn't wholly independent.", "notes": ["with one cell, the barrier is that of the arrangement found, and another search could give a different one", "the 4f electrons of Gd are held in the core, as for a trivalent atom", "every interface is clean and at 0 K; the search lets the outer 3 to 4 Å of each crystal mix, which for a reactive metal can take up most or all of the contact, as that may be only 11 Å thick", "the search is short and can miss the lowest arrangement, and the barriers have no image lowering or band bending", "the k-mesh is shifted to leave out the zone's centre, so states at a band's very edge aren't sampled; a negative barrier means that the Fermi level lies in the band, and its size is rough", "VASP supplied the band edges' small steps from the k-mesh to the true extrema, and the spin–orbit shift", "the learned potential was given Y in place of Gd"], "electron_barrier_eV": 0.73, "hole_barrier_eV": 1.49, "hse06_band_gap_eV": 2.22, "interface_energy_J_per_m2": 1.56, "interface_energy_with_no_reservoir_J_per_m2": 1.6, "values_are": "means over the cells", "cells_without_a_result": 0, "barrier_standard_error_eV": 0.27, "barrier_standard_error_is": "from the 0.27 eV by which such a contact's cells usually scatter", "chemical_potentials_against_the_elements_eV": {"Si": -0.36, "C": -0.36, "Gd": -1.12}, "cells": [{"contact_face": "(001)", "contact_strains_percent": [-4.0, -4.1], "area_angstrom2": 75.8, "formula": "C72Gd20Si111", "electron_barrier_eV": 0.73, "hole_barrier_eV": 1.49, "interface_energy_J_per_m2": 1.56, "rough_electron_barriers_at_the_semiconductors_upper_and_lower_faces_from_the_field_in_its_middle_eV": [0.65, 0.8], "k_mesh": [4, 4, 1], "largest_force_eV_per_angstrom": 0.114, "relaxation_settled": true, "thickest_mixed_layer_angstrom": 0.0, "contact_atoms": 50, "contact_atoms_over_3.6_angstrom_from_the_semiconductors": 38, "structure_from_the_learned_potential": {"lattice_angstrom": [[6.157, 6.157, 0.0], [-6.157, 6.157, 0.0], [2.428, 1.283, 35.474]], "species": ["Si", "Si", "Si", "Si", "Si", "Si", "Si", "Si", "Si", "Gd", "Gd", "Gd", "Gd", "Gd", "Si", "Si", "Si", "Si", "Si", "Si", "Si", "Si", "Si", "C", "C", "C", "C", "C", "C", "C", "C", "Si", "Si", "Si", "Si", "Si", "Si", "Si", "Si", "C", "C", "C", "C", "C", "C", "C", "C", "Si", "Si", "Si", "Si", "Si", "Si", "Si", "Si", "C", "C", "C", "C", "C", "C", "C", "C", "Si", "Si", "Si", "Si", "Si", "Si", "Si", "Si", "C", "C", "C", "C", "C", "C", "C", "C", "Si", "Si", "Si", "Si", "Si", "Si", "Si", "Si", "C", "C", "C", "C", "C", "C", "C", "C", "Si", "Si", "Si", "Si", "Si", "Si", "Si", "Si", "C", "C", "C", "C", "C", "C", "C", "C", "Si", "Si", "Si", "Si", "Si", "Si", "Si", "Si", "C", "C", "C", "C", "C", "C", "C", "C", "Si", "Si", "Si", "Si", "Si", "Si", "Si", "Si", "C", "C", "C", "C", "C", "C", "C", "C", "Si", "Si", "Si", "Si", "Si", "Si", "Si", "Si", "C", "C", "C", "C", "C", "C", "C", "C", "Si", "Si", "Si", "Si", "Si", "Si", "Si", "Si", "Si", "Gd", "Gd", "Gd", "Gd", "Gd", "Si", "Si", "Si", "Si", "Si", "Si", "Si", "Si", "Si", "Si", "Gd", "Gd", "Gd", "Gd", "Gd", "Si", "Si", "Si", "Si", "Si", "Si", "Si", "Si", "Si", "Si", "Gd", "Gd", "Gd", "Gd", "Gd"], "cartesian_positions_angstrom": [[0.0, 1.557, -15.289], [-1.219, 10.203, -15.279], [1.216, 5.219, -15.274], [2.449, 9.082, -15.206], [-2.45, 6.348, -15.206], [1.838, 7.1, -14.036], [-1.831, 8.324, -14.029], [5.601, 5.857, -13.922], [0.564, 3.406, -13.909], [-1.926, 2.179, -13.064], [-4.225, 7.088, -13.06], [3.081, 4.637, -12.984], [-0.543, 5.932, -12.81], [0.544, 9.491, -12.814], [-3.079, 4.63, -12.002], [-1.318, 10.736, -10.441], [1.314, 4.665, -10.442], [1.785, 7.741, -10.416], [-1.794, 7.66, -10.412], [4.387, 7.682, -10.315], [-4.397, 7.718, -10.31], [-1.388, 4.595, -10.271], [1.395, 10.808, -10.268], [1.529, 6.183, -9.302], [-1.531, 9.22, -9.3], [4.637, 6.122, -9.284], [1.517, 3.123, -9.283], [1.552, 9.236, -9.24], [-1.553, 6.166, -9.24], [-1.533, 3.057, -9.214], [-4.626, 6.188, -9.209], [3.074, 6.136, -8.206], [3.081, 3.108, -8.206], [0.004, 6.188, -8.185], [-0.005, 9.213, -8.185], [0.008, 3.071, -8.16], [-0.012, 0.016, -8.159], [-3.079, 3.083, -8.149], [-3.077, 6.16, -8.147], [3.079, 7.68, -7.093], [0.004, 4.631, -7.093], [-3.081, 7.721, -7.092], [-0.005, 10.77, -7.092], [3.078, 4.622, -7.088], [-0.001, 7.701, -7.073], [-0.001, 1.543, -7.065], [-3.08, 4.621, -7.061], [1.54, 4.621, -5.996], [4.616, 4.619, -5.995], [1.542, 7.691, -5.992], [-1.542, 7.705, -5.992], [-1.534, 4.624, -5.989], [1.533, 10.773, -5.988], [-4.614, 7.702, -5.988], [4.613, 7.696, -5.988], [-1.54, 3.081, -4.9], [-1.54, 6.163, -4.9], [-4.618, 6.159, -4.9], [1.539, 3.084, -4.9], [1.54, 6.155, -4.899], [1.539, 9.232, -4.9], [-1.54, 9.24, -4.899], [4.618, 6.157, -4.899], [0.0, 0.0, -3.81], [0.0, 3.079, -3.81], [-3.079, 3.079, -3.81], [-3.079, 6.157, -3.81], [3.079, 3.079, -3.81], [3.079, 6.157, -3.81], [0.0, 6.157, -3.81], [0.0, 9.236, -3.81], [0.0, 1.539, -2.721], [0.0, 4.618, -2.721], [-3.079, 4.618, -2.721], [-3.079, 7.696, -2.721], [3.079, 4.618, -2.721], [3.079, 7.696, -2.721], [0.0, 7.696, -2.721], [0.0, 10.775, -2.721], [1.539, 10.775, -1.633], [1.539, 1.539, -1.633], [4.618, 7.696, -1.633], [-1.539, 4.618, -1.633], [-1.539, 7.696, -1.633], [4.618, 4.618, -1.633], [1.539, 4.618, -1.633], [1.539, 7.696, -1.633], [-4.618, 6.157, -0.544], [1.539, 3.079, -0.544], [-1.539, 3.079, -0.544], [-1.539, 6.157, -0.544], [-1.539, 9.236, -0.544], [4.618, 6.157, -0.544], [1.539, 6.157, -0.544], [1.539, 9.236, -0.544], [-3.079, 3.079, 0.544], [-3.079, 6.157, 0.544], [0.0, 0.0, 0.544], [0.0, 3.079, 0.544], [0.0, 6.157, 0.544], [0.0, 9.236, 0.544], [3.079, 3.079, 0.544], [3.079, 6.157, 0.544], [-3.079, 4.618, 1.633], [-3.079, 7.696, 1.633], [0.0, 1.539, 1.633], [0.0, 4.618, 1.633], [0.0, 7.696, 1.633], [0.0, 10.775, 1.633], [3.079, 4.618, 1.633], [3.079, 7.696, 1.633], [4.618, 7.696, 2.721], [-1.539, 4.618, 2.721], [-4.618, 4.618, 2.721], [1.539, 1.539, 2.721], [1.539, 4.618, 2.721], [1.539, 7.696, 2.721], [-1.539, 7.696, 2.721], [4.618, 4.618, 2.721], [-1.539, 3.079, 3.81], [-1.539, 6.157, 3.81], [-4.618, 6.157, 3.81], [1.539, 3.079, 3.81], [1.539, 6.157, 3.81], [1.539, 9.236, 3.81], [-1.539, 9.236, 3.81], [4.618, 6.157, 3.81], [0.002, -0.009, 4.9], [-0.002, 3.082, 4.9], [-3.08, 3.072, 4.901], [-3.076, 6.16, 4.901], [3.08, 3.073, 4.898], [3.078, 6.159, 4.898], [-0.0, 6.157, 4.904], [0.002, 9.231, 4.905], [3.078, 4.616, 5.975], [-0.001, 1.536, 5.974], [-3.079, 4.616, 5.976], [0.002, 7.694, 5.998], [-0.006, 4.622, 6.002], [-3.067, 7.698, 6.004], [0.008, 10.765, 6.003], [3.066, 7.691, 6.004], [1.531, 1.536, 7.065], [-1.533, 1.534, 7.066], [-1.554, 10.754, 7.071], [1.556, 4.629, 7.072], [-1.569, 4.625, 7.086], [-4.587, 4.602, 7.09], [-1.519, 7.689, 7.111], [1.522, 7.696, 7.116], [1.559, 3.085, 8.131], [4.596, 6.141, 8.132], [-4.613, 6.16, 8.145], [-1.546, 3.07, 8.145], [-1.513, 9.246, 8.196], [1.514, 6.138, 8.201], [-1.564, 6.145, 8.203], [1.569, 9.239, 8.213], [0.013, 3.35, 9.154], [-0.013, 12.04, 9.154], [-3.072, 8.978, 9.231], [3.074, 6.37, 9.246], [-3.118, 6.402, 9.321], [3.126, 8.988, 9.33], [0.04, 9.429, 9.349], [-0.046, 5.97, 9.349], [-0.016, 1.556, 10.728], [-1.299, 4.128, 11.766], [-4.931, 5.228, 11.811], [-0.04, 7.753, 11.889], [2.421, 2.812, 11.998], [3.663, 6.574, 12.006], [1.173, 5.306, 12.871], [-1.259, 10.216, 12.87], [2.428, 8.986, 12.906], [-2.499, 6.53, 12.901], [-0.034, 1.607, 13.032], [-3.103, 4.68, 14.231], [0.56, 3.504, 14.238], [5.524, 5.864, 14.234], [-1.865, 8.377, 14.243], [1.786, 7.142, 14.248], [0.594, 9.609, 15.404], [-4.332, 7.146, 15.406], [-1.89, 2.216, 15.395], [3.036, 4.685, 15.423], [-0.663, 5.922, 15.432], [5.508, 5.917, 16.591], [0.56, 3.44, 16.601], [-3.108, 4.674, 16.598], [1.804, 7.147, 16.606], [-1.861, 8.405, 16.603], [-4.96, 5.299, 17.847], [2.426, 2.844, 17.841], [-1.28, 4.041, 17.882], [3.659, 6.521, 17.851], [-0.021, 7.789, 17.88], [-0.053, 1.606, 19.036], [1.186, 5.292, 19.001], [-2.489, 6.545, 18.987], [2.428, 8.994, 19.058], [-1.246, 10.223, 19.046]]}, "structure_relaxed_in_r2scan": {"lattice_angstrom": [[6.157, 6.157, 0.0], [-6.157, 6.157, 0.0], [2.409, 1.281, 35.556]], "species": ["Si", "Si", "Si", "Si", "Si", "Si", "Si", "Si", "Si", "Gd", "Gd", "Gd", "Gd", "Gd", "Si", "Si", "Si", "Si", "Si", "Si", "Si", "Si", "Si", "C", "C", "C", "C", "C", "C", "C", "C", "Si", "Si", "Si", "Si", "Si", "Si", "Si", "Si", "C", "C", "C", "C", "C", "C", "C", "C", "Si", "Si", "Si", "Si", "Si", "Si", "Si", "Si", "C", "C", "C", "C", "C", "C", "C", "C", "Si", "Si", "Si", "Si", "Si", "Si", "Si", "Si", "C", "C", "C", "C", "C", "C", "C", "C", "Si", "Si", "Si", "Si", "Si", "Si", "Si", "Si", "C", "C", "C", "C", "C", "C", "C", "C", "Si", "Si", "Si", "Si", "Si", "Si", "Si", "Si", "C", "C", "C", "C", "C", "C", "C", "C", "Si", "Si", "Si", "Si", "Si", "Si", "Si", "Si", "C", "C", "C", "C", "C", "C", "C", "C", "Si", "Si", "Si", "Si", "Si", "Si", "Si", "Si", "C", "C", "C", "C", "C", "C", "C", "C", "Si", "Si", "Si", "Si", "Si", "Si", "Si", "Si", "C", "C", "C", "C", "C", "C", "C", "C", "Si", "Si", "Si", "Si", "Si", "Si", "Si", "Si", "Si", "Gd", "Gd", "Gd", "Gd", "Gd", "Si", "Si", "Si", "Si", "Si", "Si", "Si", "Si", "Si", "Si", "Gd", "Gd", "Gd", "Gd", "Gd", "Si", "Si", "Si", "Si", "Si", "Si", "Si", "Si", "Si", "Si", "Gd", "Gd", "Gd", "Gd", "Gd"], "cartesian_positions_angstrom": [[0.005, 1.557, -15.298], [-1.197, 10.192, -15.308], [1.203, 5.219, -15.304], [2.452, 9.08, -15.224], [-2.454, 6.336, -15.22], [1.838, 7.092, -14.13], [-1.822, 8.316, -14.123], [5.618, 5.848, -13.989], [0.551, 3.411, -13.972], [-1.92, 2.165, -13.045], [-4.228, 7.097, -13.041], [3.086, 4.63, -12.999], [-0.536, 5.95, -12.801], [0.547, 9.47, -12.811], [-3.076, 4.628, -11.982], [-1.315, 10.731, -10.433], [1.319, 4.661, -10.433], [1.687, 7.739, -10.41], [-1.691, 7.65, -10.408], [4.519, 7.662, -10.295], [-4.519, 7.728, -10.29], [-1.36, 4.599, -10.256], [1.362, 10.797, -10.256], [1.528, 6.186, -9.296], [-1.528, 9.206, -9.299], [4.647, 6.11, -9.266], [1.511, 3.126, -9.265], [1.551, 9.235, -9.224], [-1.553, 6.157, -9.22], [-1.526, 3.054, -9.209], [-4.632, 6.182, -9.205], [3.076, 6.132, -8.2], [3.082, 3.104, -8.2], [0.006, 6.186, -8.168], [-0.006, 9.207, -8.169], [0.01, 3.074, -8.137], [-0.01, 0.004, -8.135], [-3.076, 3.077, -8.145], [-3.082, 6.158, -8.142], [3.087, 7.678, -7.088], [-0.001, 4.632, -7.08], [-3.086, 7.716, -7.087], [0.0, 10.76, -7.079], [3.078, 4.618, -7.081], [0.0, 7.697, -7.062], [-0.0, 1.54, -7.053], [-3.078, 4.617, -7.063], [1.536, 4.621, -5.993], [4.62, 4.615, -5.993], [1.546, 7.69, -5.991], [-1.546, 7.704, -5.99], [-1.537, 4.625, -5.984], [1.537, 10.767, -5.984], [-4.616, 7.7, -5.98], [4.616, 7.692, -5.98], [-1.541, 3.081, -4.899], [-1.542, 6.164, -4.898], [-4.616, 6.153, -4.899], [1.541, 3.084, -4.897], [1.542, 6.156, -4.898], [1.542, 9.229, -4.898], [-1.542, 9.237, -4.898], [4.616, 6.151, -4.897], [0.0, 0.0, -3.81], [0.0, 3.079, -3.81], [-3.079, 3.079, -3.81], [-3.079, 6.157, -3.81], [3.079, 3.079, -3.81], [3.079, 6.157, -3.81], [0.0, 6.157, -3.81], [0.0, 9.236, -3.81], [0.0, 1.539, -2.721], [0.0, 4.618, -2.721], [-3.079, 4.618, -2.721], [-3.079, 7.696, -2.721], [3.079, 4.618, -2.721], [3.079, 7.696, -2.721], [0.0, 7.696, -2.721], [0.0, 10.775, -2.721], [1.539, 10.775, -1.633], [1.539, 1.539, -1.633], [4.618, 7.696, -1.633], [-1.539, 4.618, -1.633], [-1.539, 7.696, -1.633], [4.618, 4.618, -1.633], [1.539, 4.618, -1.633], [1.539, 7.696, -1.633], [-4.618, 6.157, -0.544], [1.539, 3.079, -0.544], [-1.539, 3.079, -0.544], [-1.539, 6.157, -0.544], [-1.539, 9.236, -0.544], [4.618, 6.157, -0.544], [1.539, 6.157, -0.544], [1.539, 9.236, -0.544], [-3.079, 3.079, 0.544], [-3.079, 6.157, 0.544], [0.0, 0.0, 0.544], [0.0, 3.079, 0.544], [0.0, 6.157, 0.544], [0.0, 9.236, 0.544], [3.079, 3.079, 0.544], [3.079, 6.157, 0.544], [-3.079, 4.618, 1.633], [-3.079, 7.696, 1.633], [0.0, 1.539, 1.633], [0.0, 4.618, 1.633], [0.0, 7.696, 1.633], [0.0, 10.775, 1.633], [3.079, 4.618, 1.633], [3.079, 7.696, 1.633], [4.618, 7.696, 2.721], [-1.539, 4.618, 2.721], [-4.618, 4.618, 2.721], [1.539, 1.539, 2.721], [1.539, 4.618, 2.721], [1.539, 7.696, 2.721], [-1.539, 7.696, 2.721], [4.618, 4.618, 2.721], [-1.539, 3.079, 3.81], [-1.539, 6.157, 3.81], [-4.618, 6.157, 3.81], [1.539, 3.079, 3.81], [1.539, 6.157, 3.81], [1.539, 9.236, 3.81], [-1.539, 9.236, 3.81], [4.618, 6.157, 3.81], [0.004, -0.007, 4.895], [-0.003, 3.082, 4.895], [-3.081, 3.073, 4.898], [-3.076, 6.161, 4.898], [3.081, 3.075, 4.894], [3.076, 6.163, 4.894], [-0.001, 6.16, 4.901], [0.001, 9.234, 4.901], [3.077, 4.619, 5.963], [-0.0, 1.537, 5.972], [-3.078, 4.617, 5.973], [0.001, 7.697, 5.999], [-0.012, 4.624, 5.985], [-3.064, 7.7, 6.0], [0.013, 10.768, 5.989], [3.063, 7.694, 6.004], [1.535, 1.542, 7.058], [-1.535, 1.538, 7.058], [-1.547, 10.758, 7.042], [1.545, 4.635, 7.043], [-1.566, 4.63, 7.071], [-4.589, 4.605, 7.074], [-1.521, 7.696, 7.113], [1.521, 7.697, 7.118], [1.552, 3.095, 8.116], [4.602, 6.141, 8.115], [-4.607, 6.164, 8.134], [-1.548, 3.074, 8.134], [-1.51, 9.263, 8.183], [1.511, 6.13, 8.187], [-1.567, 6.148, 8.205], [1.569, 9.246, 8.212], [0.008, 3.37, 9.139], [-0.009, 12.036, 9.135], [-3.069, 9.184, 9.229], [3.069, 6.198, 9.235], [-3.117, 6.255, 9.329], [3.124, 9.129, 9.333], [0.035, 9.442, 9.345], [-0.038, 5.965, 9.346], [-0.026, 1.555, 10.709], [-1.323, 4.092, 11.792], [-4.928, 5.244, 11.808], [-0.053, 7.743, 11.897], [2.433, 2.79, 11.988], [3.639, 6.596, 11.997], [1.163, 5.282, 12.949], [-1.265, 10.231, 12.939], [2.397, 8.99, 12.991], [-2.493, 6.52, 12.987], [-0.043, 1.604, 13.016], [-3.125, 4.677, 14.25], [0.556, 3.463, 14.259], [5.508, 5.893, 14.253], [-1.869, 8.385, 14.264], [1.788, 7.128, 14.263], [0.583, 9.608, 15.444], [-4.344, 7.138, 15.436], [-1.904, 2.221, 15.432], [3.029, 4.681, 15.449], [-0.671, 5.908, 15.484], [5.493, 5.912, 16.619], [0.56, 3.449, 16.641], [-3.114, 4.674, 16.642], [1.786, 7.148, 16.644], [-1.875, 8.377, 16.648], [-4.974, 5.296, 17.879], [2.419, 2.836, 17.885], [-1.284, 4.054, 17.929], [3.644, 6.517, 17.882], [-0.04, 7.774, 17.934], [-0.051, 1.607, 19.033], [1.183, 5.292, 19.039], [-2.513, 6.532, 19.029], [2.419, 8.991, 19.041], [-1.281, 10.212, 19.069]]}}], "run_times": ["structure search with the learned potential PET-MAD (203 atoms): 1,317 s on 16 vCPUs (AMD EPYC).", "r²SCAN relaxation in our DFT code (203 atoms): 720 s on 16 vCPUs (AMD EPYC).", "r²SCAN single point in our DFT code (203 atoms): 414 s on 16 vCPUs (AMD EPYC)."]}